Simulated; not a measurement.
{"formula": "CsLuMnO3", "space_group": "Cmcm", "property": "effective masses", "method": {"name": "r²SCAN+U without spin–orbit coupling or phonons, as the bare bands' conductivity masses, averaged over each edge's carriers at 300 K", "program": "The DFT code and BoltzTraP2 26.3.1"}, "notes": ["A carrier's mass is the harmonic mean over directions.", "The distance to the next band is the least at one k-point, among the states within 0.1 eV of the edge.", "The masses are averaged over magnetic domains.", "r²SCAN puts lutetium's filled 4f level too high, so it may form the valence top here or mix into it, where a real crystal's doesn't.", "The moments are held in their order, which a real crystal may have lost at 300 K. Another order, even of nearly the same energy, can halve or double a heavy mass.", "These masses can depend strongly on the U, and with the same U two codes differed by a quarter in one of our tests. Real carriers in such a crystal may hop as small polarons, which are left out.", "The remaining notes are on the crystal's structure and ground state.", "In our tests on oxides of divalent Mn or Ni, the gap in r²SCAN with a U was mostly too narrow, by up to 1.8 eV.", "r²SCAN+U can choose the wrong magnetic order, or give one to a crystal that really has none."], "caution": "Some of these results are doubtful; see the notes after them.", "structure": {"cell": {"a": 3.498, "b": 14.212, "c": 9.012}, "sites": [["Cs", "4c", 0, 0.3004, 0.25], ["Lu", "4a", 0, 0, 0], ["Mn", "4c", 0, 0.5756, 0.25], ["O", "4c", 0, 0.9865, 0.25], ["O", "8f", 0, 0.4022, 0.5365]], "relaxed_in": "r²SCAN+U (U = 1.7 eV on Mn)", "starting_structure": "a calculated one from the Open Quantum Materials Database"}, "values": {"electron_mass_mₑ": 0.53, "electron_masses_by_direction_mₑ": {"along a": 0.5, "along b": 0.52, "along c": 0.57}, "electron_density_of_states_mass_mₑ": 0.52, "effective_density_of_conduction_states_at_300_K_per_cm3": 9.3e+18, "distance_to_the_next_conduction_band_of_its_spin_eV": 0.66, "hole_mass_mₑ": 5.0, "hole_masses_by_direction_mₑ": {"along a": 4.0, "along b": 4.7, "along c": 7.1}, "hole_density_of_states_mass_mₑ": 10, "effective_density_of_valence_states_at_300_K_per_cm3": 8.5e+20, "distance_to_the_next_valence_band_of_its_spin_eV": 0.0}, "ground_state": {"method": "r²SCAN+U", "program": "dft", "energy_above_hull_meV_per_atom": 54, "magnetic_order": "antiferromagnetic"}, "notes_on_the_results": {"notes": ["The magnetic cell is twice as large as the crystal's primitive cell. That folds the bands, so the next band can be the same one, brought from another wavevector."], "on_the_method": {"known_error": "We have no test on magnets or on bands as narrow as its holes', whose masses depend strongly on the functional and the U, and whose real carriers often hop as small polarons."}}, "run_times": {"this_property": ["r²SCAN+U single point with band energies, 6 runs (24 atoms, 90 k-points, spin-polarised): from 13 s (bands at 1 k-point) to 5.2 min (bands at 320 k-points) on 16 vCPUs, summing to 19 min.", "BoltzTraP2, band interpolation and Boltzmann transport (24 atoms, 6 bands, 492 irreducible k-points): 2 s on 4 vCPUs (AMD EPYC).", "Together these used 4.9 vCPU-hours."]}}